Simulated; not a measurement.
{"film": "amorphous InGaZnO₄", "defect": "an oxygen vacancy", "method": "Plane-wave PAW DFT in VASP 6.6.1, with the potentials In_d, Ga_d_GW, Zn, O and H, at 450 eV, in a periodic amorphous cell of about 72 metal atoms, made self-consistent at the one k-point (¼, ¼, ¼). Each run begins with a rough one in PBEsol, which in a charged cell gives a BRMIX warning, as it starts from neutral atoms. Every run is a single point at a structure that r²SCAN relaxed in our DFT code, in a cell that a learned potential had quenched. A defect's structure is a minimum from a search about one site. It needn't be the lowest there, nor its charge the stable one. The cell has one defect for about 100 O, and a uniform background cancels any charge. Its O are matched to the perfect film's by the least movement, which also names any vacant site, and a distance from the defect is from the nearest of that site and its H. r²SCAN and LAK are meta-GGAs, and HSE06 is a screened hybrid. A shift is a core electron's binding energy, as XPS sees it, less its element's mean in the perfect cell. An initial-state shift has no hole, and is that of the depth of r²SCAN's 1s level, for the metals too. A shift with the hole comes from the cost in total energy of taking an electron from one atom's O 1s, In 3d, Ga 2p or Zn 2p shell and out of the cell, while the valence electrons relax, without spin, and the atoms and the other core electrons are held. That cost less the 1s level's depth is set against its mean over eight O, or two atoms of that metal, drawn at random from the perfect cell, and the difference is added to the initial-state shift. A defect's cell is aligned with the perfect one on the levels of the half of the atoms that lie furthest from the defect. The atoms described are any hydroxyl's O, the nearest metal to any H on metal and, where electrons are trapped, the nearby metal or pair of metals whose spheres gain most s electrons in r²SCAN. Beside an H, those must also match the metals that hold the electrons in our DFT code. If that leaves no O or no metal, the most changed one is added, which is that within 4 Å whose 1s level the defect moves most, up or down. In, Ga and Zn count as bonded to O within 2.65, 2.35 and 2.5 Å, and to H within 2.45, 2.2 and 2.25, and H to O within 1.3.", "film's_making": "The film is modelled by 8 cubic, periodic and stoichiometric cells of 168 atoms, with no surface and no hydrogen of their own. A learned potential cooled each from a melt, at 10 K/ps from 1,900 to 700 K, at no pressure. r²SCAN relaxed the cells to zero pressure, though a cube keeps a shear stress of about 1 GPa, and aged them: it put a vacancy (neutral, and +2) or a proton at each O, or a hydride beside each metal atom, relaxed, undid that and relaxed again, and kept any form that was over 0.04 eV lower with no O–O or metal–metal bond. A wider search can still find lower ones. A sputtered or ALD film isn't made so, and its structure may differ.", "known_errors": "An initial-state shift can have the wrong sign beside a defect: in our first 450 or so defects, r²SCAN's hole added 0.4 to 1.0 eV at a hydroxyl, and took 0.3 to 1.0 eV from a metal with trapped electrons, 0.2 ± 0.1 from a hydride's metal and 0.1 ± 0.2 from an O beside a vacancy. Beside a charged defect that was alone, with no free carriers, the shifts would be roughly 0.2 eV higher for each positive charge and lower for each negative one, which can be 100% of them, and that isn't added. The few drawn atoms leave the zero of the shifts with a hole unsure by about 0.04 eV, or 8% of a shift of 0.5 eV. In five defects' cells, a cutoff of 600 eV or four k-points moved r²SCAN's shifts by at most 0.01 eV, or 2% of their mean size. Between gases, such shifts were within about 5% of those of PySCF with all electrons, though each metal had only two or three gases. No larger cell was tried, and no second code has repeated a film.", "lab_check": "Against hydroxyls' measured O 1s shifts in eight crystalline hydroxides and oxyhydroxides, r²SCAN's were 14% (0.16 eV) off on average, mostly too small, which passes our bar of 25%. LAK's and HSE06's were 12% off. In amorphous InGaZnO₄, ZnGa₂O₄ and ZnAl₂O₄, seven separations of O 1s from a metal's line, less the same in that metal's own oxide, were 92% (0.23 eV) off in r²SCAN, which misses that bar, though the sources themselves scatter by 0.1 to 0.3 eV. The shifts of metal–metal bonds in GaSe and InSe had the right sign and were 33% too small, but are too few for a test. No shift at a vacancy or a hydride was checked.", "series": "XPS shifts: oxygen vacancies in amorphous InGaZnO₄", "cell": {"name": "cell 1, site 81", "atoms_with_no_defect": "In24 Ga24 Zn24 O96", "side_Å": 12.93, "film's_density_g/cm³": 5.84}, "charge": "0", "metals_about_the_vacant_site_in_the_perfect_film": "InGa2", "atoms_within_4_Å_of_the_defect_or_described_below,_by_their_numbers_in_this_cell,_xyz_in_Å": "the vacant site: 0.00 0.00 0.00; Ga 44: -0.68 1.42 -0.20; Ga 43: -1.26 -0.57 1.21; O 135: 0.65 0.87 -1.55; In 0: 2.27 -0.28 -0.26; O 155: 1.51 -2.28 0.20; O 100: -1.26 -2.45 0.65; Zn 61: -0.03 -2.78 -0.94; Zn 67: -0.36 0.12 -2.96; O 85: -0.22 -1.13 2.78; O 99: 0.24 3.05 -0.15; O 102: -1.57 1.96 1.83; O 116: -0.77 -1.81 -2.42; O 154: 2.46 0.26 1.93; O 147: -2.24 2.13 -1.09; Zn 70: 0.53 -2.71 1.94; O 157: 3.07 1.71 -0.32; O 80: -3.39 -0.64 -0.77; Zn 51: 1.21 0.03 3.39; O 74: -3.04 -0.68 1.86; In 8: 1.82 2.93 -1.64; O 129: 3.11 -0.62 -2.33", "atoms": [{"line": "O 1s of atom 135", "is": "the most changed O within 4 Å", "neighbours_(and_how_many_O_each_metal_has)": "Zn at 1.89 Å (4 O), Ga at 1.97 Å (4 O), In at 2.37 Å (6 O), In at 2.37 Å (6 O)", "from_the_defect_Å": 1.89, "in_the_perfect_film": "Zn at 1.84 Å (4 O), Ga at 1.91 Å (5 O), In at 2.15 Å (6 O)", "moved_from_there_Å": 1.02, "initial-state_shift_in_r²SCAN_eV": 0.12, "of_which_the_change_from_the_perfect_film_eV": 0.85, "shift_with_the_hole_eV": {"r²SCAN": -0.23, "LAK": -0.26, "HSE06": -0.26}}, {"line": "Ga 2p of atom 43", "is": "a metal with a share of the trapped electrons", "neighbours": "O at 1.89, 1.96 and 1.96 Å; nearest metal Ga at 2.51 Å", "from_the_defect_Å": 1.84, "in_the_perfect_film": "O at 1.89, 1.89, 1.93, 2.06 and 2.07 Å; nearest metal Zn at 2.92 Å", "moved_from_there_Å": 0.18, "s_electrons_gained_in_r²SCAN": 0.15, "initial-state_shift_in_r²SCAN_eV": 0.21, "of_which_the_change_from_the_perfect_film_eV": -0.01, "shift_with_the_hole_eV": {"r²SCAN": -0.26, "LAK": -0.25, "HSE06": -0.3}}, {"line": "Ga 2p of atom 44", "is": "a metal with a share of the trapped electrons", "neighbours": "O at 1.87, 1.93, 1.97 and 2.28 Å; nearest metal Ga at 2.51 Å", "from_the_defect_Å": 1.59, "in_the_perfect_film": "O at 1.85, 1.89, 1.90, 1.91 and 2.19 Å; nearest metal Zn at 2.93 Å", "moved_from_there_Å": 0.54, "s_electrons_gained_in_r²SCAN": 0.07, "initial-state_shift_in_r²SCAN_eV": 0.05, "of_which_the_change_from_the_perfect_film_eV": 0.48, "shift_with_the_hole_eV": {"r²SCAN": -0.39, "LAK": -0.4, "HSE06": -0.43}}], "other_atoms_within_4_Å": {"columns": "the atom (and its neighbours), its distance from the defect in Å, its initial-state shift in r²SCAN, and the change in that from the perfect film, in eV", "rows": ["In 0 (6 O) 2.30 0.38 0.35", "O 155 (In2Zn2) 2.74 0.34 0.25", "O 100 (Ga2Zn2) 2.83 0.09 0.19", "Zn 61 (5 O) 2.93 -0.12 0.04", "Zn 67 (4 O) 2.98 0.32 0.26", "O 85 (InGaZn2) 3.01 0.33 -0.05", "O 99 (In2Ga) 3.06 -0.48 0.10", "O 102 (In2GaZn, was In2Ga2) 3.10 -0.04 -0.02", "O 116 (In2Zn2) 3.12 -0.04 -0.11", "O 154 (In2GaZn) 3.14 0.03 0.07", "O 147 (Ga2Zn) 3.28 0.37 0.17", "Zn 70 (4 O) 3.37 0.48 0.11", "O 157 (In3Zn) 3.53 -0.29 -0.01", "O 80 (InGa2) 3.53 0.37 -0.05", "Zn 51 (4 O) 3.60 0.04 -0.04", "O 74 (Ga3) 3.63 0.03 -0.05", "In 8 (6 O) 3.82 -0.11 0.47", "O 129 (In2GaZn) 3.93 0.05 0.04"]}, "initial-state_shifts_in_r²SCAN_of_the_cell's_95_O": {"mean_change_from_the_perfect_film_of_the_13_within_4_Å_eV": 0.11, "greatest_eV": {"here": 0.78, "at_the_same_sites_in_the_perfect_film": 0.9}, "number_over_+0.8_eV": {"here": 0, "at_the_same_sites_in_the_perfect_film": 1}}, "mean_seconds_for_one_hole_on_16_vCPUs,_with_the_last_two_starting_from_r²SCAN's_orbitals": {"the start in PBEsol": 258, "r²SCAN": 386, "LAK": 408, "HSE06": 2424}, "run_times": ["r²SCAN ground state, with core levels and field gradients, in VASP, 2 runs (167 to 168 atoms): 577 to 983 s each on 16 vCPUs (AMD EPYC).", "single points with a core hole in r²SCAN, then LAK, then HSE06, in VASP, 3 runs (167 atoms): 3,245 to 3,780 s each on 16 vCPUs (AMD EPYC, Intel Xeon).", "LAK ground state, with core levels and field gradients, in VASP (167 atoms): 1,033 s on 16 vCPUs (AMD EPYC).", "HSE06 ground state, with core levels and field gradients, in VASP (167 atoms): 2,942 s on 16 vCPUs (AMD EPYC)."]}